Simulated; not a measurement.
{"formula": "BaFe2Se3", "space_group": "Pmc2_1", "property": "surface energy and band edges", "of": {"face": "(0 1 0)", "termination": "Se, with Se at 0.45 Å and 2 Fe at 1.58 Å beneath it as cut"}, "method": {"name": "r²SCAN+rVV10 on a slab", "program": "dft", "known_error": "Magnets with a gap are untested, and on ten faces of other crystals ionisation energies were on average 0.8 eV too low in r²SCAN and 0.4 eV off in HSE06, and up to 1.7 and 1.1 too low."}, "notes": ["The slab was started in the crystal's magnetic order, and no other was tried at the face.", "The band edges are the crystal's own, and leave out the face's states in the gap.", "The moments are sizes, for each element's outermost atoms, however deep those lie. Each is within a sphere whose radius is about 0.4 of its atom's shortest bond, so a change in that bond at the face changes the value by that alone.", "The cut isn't flat, but goes round some atoms.", "The cut breaks 15.4 Ba–Se (3.35 to 3.67 Å) bonds per nm², for the two new faces together.", "The slab's atoms weren't shaken in DFT, so any distortion that orders the orbitals at the face may have been missed. In our tests with a U on six faces whose ions have a choice of orbitals, shaking lowered two surface energies, by 12 and 23%.", "The slab is bare and stoichiometric. A learned potential (PET-OMat) chose its cut and starting positions, from which r²SCAN+rVV10 relaxed it, with its middle held. A reconstruction may have been missed.", "The remaining notes are on the crystal's structure and ground state.", "Without a U, the gap in r²SCAN+rVV10 of a compound with moments on an open d shell can be several times too narrow.", "r²SCAN+rVV10 can choose the wrong magnetic order, or give one to a crystal that really has none."], "structure": {"cell": {"a": 5.374, "b": 9.146, "c": 12.08}, "sites": [["Ba", "2a", 0, 0.2239, 0], ["Ba", "2b", 0.5, 0.2711, 0.3681], ["Fe", "4c", 0.2638, 0.1114, 0.6797], ["Fe", "4c", 0.2647, 0.3971, 0.6956], ["Se", "2a", 0, 0.0608, 0.2775], ["Se", "2a", 0, 0.2676, 0.5656], ["Se", "2a", 0, 0.4838, 0.3292], ["Se", "2b", 0.5, 0.0115, 0.0403], ["Se", "2b", 0.5, 0.2396, 0.8267], ["Se", "2b", 0.5, 0.4248, 0.093]], "relaxed_in": "r²SCAN+rVV10", "starting_structure": "a measured one from the Crystallography Open Database", "slab": {"atoms": 144, "thickness_A": 27.4, "surface_cell": {"a": 10.75, "b": 12.08, "gamma": 90.0}}}, "values": {"surface_energy_J_per_m2": 0.59, "ionisation_energy_eV": 5.94, "electron_affinity_eV": 4.91, "gap_at_face_eV": 0.57, "filled_surface_states_above_valence_top_eV": 0.45, "tensile_surface_stress_averaged_over_directions_N_per_m": -0.6, "outer_atoms_move_out_from_slab_middle_A": {"Se": -0.29}, "moment_within_spheres_of_topmost_atoms_μB": {"Fe": 3.21}, "their_moment_within_spheres_in_the_crystal_μB": {"Fe": 3.18}}, "ground_state": {"method": "r²SCAN+rVV10", "program": "dft", "energy_above_hull_meV_per_atom": 0, "magnetic_order": "antiferromagnetic"}, "notes_on_the_results": {"notes": ["A calculation of the band edges in HSE06 failed.", "The remaining notes are on the crystal's structure and ground state.", "The crystal's relaxation began in space group Pnma with 24 atoms in the primitive cell, and didn't keep that symmetry."]}, "run_times": {"this_property": ["The learned potential PET-OMat, first guess at the structure, which DFT may not use (48 atoms): 14 s on 4 vCPUs (AMD EPYC).", "The learned potential PET-OMat, screening and relaxations of candidate slabs, 4 runs (at most 96 atoms): from 91 s (1 face) to 4.4 min (6 faces) on 16 vCPUs, summing to 12 min.", "r²SCAN+rVV10 single point, 11 runs (spin-polarised): from 19 s (48 atoms, 2×2×2 k-mesh) to 10 min (144 atoms, 4 k-points, cell with vacuum) on 16 vCPUs (AMD EPYC), summing to 33 min.", "r²SCAN+rVV10 single point, out of memory (144 atoms, 36 k-points, spin-polarised, cell with vacuum): 16 s on 16 vCPUs (AMD EPYC).", "r²SCAN+rVV10 relaxation in a fixed cell, 2 runs (96 atoms, 4 k-points, spin-polarised, cell with vacuum): 3.5 min (6 steps) and 6.3 min (7 steps) on 16 vCPUs (AMD EPYC).", "r²SCAN+rVV10 relaxation in a fixed cell (144 atoms, 6 k-points, spin-polarised, cell with vacuum, 8 steps): 8.4 min on 32 vCPUs (AMD EPYC).", "r²SCAN+rVV10 single point with band energies, 3 runs (spin-polarised): from 27 s (48 atoms, 6 k-points, bands at 1 k-point) to 21 min (144 atoms, 9 k-points, bands at 12 k-points, cell with vacuum) on 16 vCPUs (AMD EPYC), summing to 22 min.", "HSE06 single point with band energies (48 atoms, 4 k-points, bands at 3 k-points, spin-polarised): 3.2 min on 32 vCPUs (AMD EPYC).", "HSE06 single point, out of memory (96 atoms, 4 k-points, spin-polarised, cell with vacuum): 86 s on 16 vCPUs (AMD EPYC).", "Together these used 27 vCPU-hours.", "These runs were for 5 cuts of its faces together."]}}